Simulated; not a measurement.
{"formula": "La2PtSn2", "space_group": "C2/m", "property": "plasma frequency and Fermi velocity", "method": {"name": "r²SCAN", "program": "The DFT code and BoltzTraP2 26.3.1", "known_error": "In our tests on 28 metals, its plasma frequencies missed the measured ones by 13% in the median and were mostly too high, most of all in the magnets Fe and FeSn, at 1.7 and 2.6 times the measured."}, "notes": ["BoltzTraP2 interpolated the bands from 614 irreducible k-points. The sums over the Fermi surface are at 300 K, without spin–orbit coupling. The plasma frequency is Drude's, unscreened. All electrons are taken to have one mean free path λ, which isn't calculated. Correlations that make electrons heavier are left out."], "structure": {"cell": {"a": 11.441, "b": 4.705, "c": 11.573, "beta": 117.97}, "sites": [["La", "4i", 0.0073, 0, 0.3326], ["La", "4i", 0.191, 0, 0.1256], ["Pt", "4i", 0.2714, 0, 0.6685], ["Sn", "4i", 0.3457, 0, 0.4513], ["Sn", "4i", 0.4785, 0, 0.1169]], "relaxed_in": "r²SCAN", "starting_structure": "a calculated one from the Alexandria database"}, "values": {"plasma_frequency_eV": 2.14, "rms_fermi_velocity_1e5_m_per_s": 2.67, "resistivity_times_mean_free_path_1e-16_ohm_m2": 33.0, "lowest_plasma_frequency_eV": 1.72, "highest_plasma_frequency_eV": 2.39, "resistivity_times_mean_free_path_along_best_axis_1e-16_ohm_m2": 28.8, "resistivity_times_mean_free_path_along_worst_axis_1e-16_ohm_m2": 44.8}, "ground_state": {"method": "r²SCAN", "program": "dft", "energy_above_hull_meV_per_atom": 16, "magnetic_order": "none"}, "notes_on_the_results": {"notes": ["The plasma frequency is 2.39 eV along b, 2.24 along a and 1.72 normal to the ab plane, with a root mean square of 2.14. On their own k-mesh, these sums have 0.68 states per eV and atom at the Fermi level.", "The resistivity times λ is 28.8 × 10⁻¹⁶ Ω m² along b, 29.4 at 3° from a and 44.8 at 3° from the normal to the ab plane, with a harmonic mean of 33.0."]}, "run_times": {"this_property": ["r²SCAN single point with band energies, 5 runs (10 atoms, 196 k-points): from 18 s (bands at 82 k-points) to 37 s (bands at 320 k-points) on 16 vCPUs (AMD EPYC), summing to 2.5 min.", "BoltzTraP2, band interpolation and Boltzmann transport, 3 runs (10 atoms): from 2 s (5 bands, 82 irreducible k-points) to 3 s (6 bands, 614 irreducible k-points) on 4 vCPUs (Intel Xeon), summing to 8 s.", "Together these used 41 vCPU-minutes."]}}